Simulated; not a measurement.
{"formula": "Ba4Ni", "space_group": "Pm-3m", "property": "relaxed structure and formation energy", "method": {"name": "r²SCAN", "program": "dft", "known_error": "On alloys and other crystals with few anions or none in our tests, it missed measured formation enthalpies by 0.05 eV per atom and volumes by 1.5% on average. Its competing phases and elements may have used any of our builds. Put on one zero, their energies agreed within 0.13 meV per atom in nine of ten, but about one magnetic run in fifty ended in another state."}, "notes": ["A learned potential took the relaxation's first steps, and DFT finished it. No distortion of lower symmetry was looked for, except any that an order of spins or orbitals brings, so the crystal may be unstable against one.", "The hull is built from a list of measured and predicted phases of these elements, in the same method. Most of those were relaxed by a learned potential and then loosely by DFT, which in a few left the potential's cell as it was.", "In our tests the cohesive energies of 22 transition metals missed by 0.4 eV per atom on average, and a compound carries its elements' errors in proportion.", "The states at the Fermi level are averaged over about 0.1 eV.", "A label such as Ba1 counts that element's sites, in the structure's order.", "The formation energy is relative to bcc Ba and ferromagnetic fcc Ni."], "structure": {"cell": {"a": 6.332}, "sites": [["Ba", "1a", 0, 0, 0], ["Ba", "3c", 0, 0.5, 0.5], ["Ni", "1b", 0.5, 0.5, 0.5]], "relaxed_in": "r²SCAN", "before_relaxation": {"source": "a calculated one from the Alexandria database", "space_group": "Pm-3m", "cell": {"a": 6.344}, "sites": [["Ba", "1a", 0, 0, 0], ["Ba", "3c", 0, 0.5, 0.5], ["Ni", "1b", 0.5, 0.5, 0.5]]}}, "values": {"formation_energy_eV_per_atom": 0.068, "energy_above_hull_meV_per_atom": 74, "cohesive_energy_eV_per_atom": 2.49, "band_gap_eV": 0.0, "states_at_fermi_level_per_eV_per_atom": 0.86, "unenhanced_sommerfeld_coefficient_mJ_per_K2_per_mol_of_atoms": 2.03, "density_g_per_cm3": 3.98, "volume_Å3_per_atom": 50.77, "magnetic_order": "none", "dimensions_of_bonding": 3, "is_polar": false, "nearest_neighbours_Å": {"Ba–Ni": 3.17, "Ba–Ba": 4.48}, "neighbours": {"Ba1": "12 Ba at 4.48 Å [cuboctahedron]", "Ba2": "2 Ni at 3.17 Å (180° apart) and 12 Ba at 4.48 Å", "Ni": "6 Ba at 3.17 Å [octahedron]"}, "energy_above_that_mixture_meV_per_atom": 74}, "notes_on_the_results": {"notes": ["Another structure of this formula, one from our own calculations in space group Cmmm, lies 47 meV per atom below the crystal. That structure has a formation energy of 0.022 eV per atom and 52.9 Å³ per atom, and is listed with 5 atoms in its primitive cell. On its own mesh of k-points, that structure's gap is zero in r²SCAN.", "No lower state came from starting with parallel or opposed spins."]}, "run_times": {"relaxation_and_ground_state": ["The learned potential PET-OMat, first guess at the structure, which DFT may not use (5 atoms): 8 s on 4 vCPUs (AMD EPYC).", "r²SCAN single point, 7 runs: from 8 s (5 atoms, 128 k-points, light settings) to 21 s (10 atoms, 64 k-points, spin-polarised, light settings) on 4 vCPUs (Intel Xeon), summing to 93 s.", "r²SCAN relaxation, 2 runs (5 atoms, 4 steps): 10 s (256 k-points) and 23 s (500 k-points) on 4 vCPUs (Intel Xeon).", "r²SCAN single point with band energies (5 atoms, 256 k-points, bands at 44 k-points): 13 s on 4 vCPUs (Intel Xeon).", "Together these used 9.8 vCPU-minutes."]}}